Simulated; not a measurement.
{"formula": "CoAsS", "space_group": "Pca2_1", "property": "orbital make-up of the electronic states", "method": {"name": "r²SCAN, with Löwdin's projections of the states", "program": "our DFT code", "known_error": "In our tests on 61 crystals, our DFT code and VASP agreed within 0.05 eV on a centre and 1 point on a share nine times in ten, but another choice of orbitals often changes a share by 10 to 60% of itself, and typically moves a centre by 0.1 eV, or by 0.3 for an early metal's d and 0.7 for a metal's p."}, "notes": ["Our DFT code projects the states on free atoms' orbitals, made orthogonal by Löwdin's method, and our own script averages over energy, so counts and shares are approximate.", "A shell's centre is the mean energy of the middle 80% of its filled states, over all its element's atoms, and its marks are the means around their 10% and 90% points. Its count includes its share of the bonds, so a formally empty shell has one too.", "Energies are from the valence-band top, and states are counted down to −12 eV, or −17 for As 4s, As 4p and S 3p. A shell may have gaps between its marks, so its centre is a mean and needn't be a level. Weight in a distant band can pull a mark far out, and the centre too.", "The shares of the highest filled and the lowest empty state are means over any states that are degenerate with them. Those within 0.3 eV can differ, since a flatter band nearby can outweigh that state.", "The rest of the states lies in shells that aren't named, such as most elements' outer s, or in no orbital, as between the atoms. Most metals' empty p shells aren't projected on, so their neighbours' counts and shares take in part of that weight.", "The remaining notes are on the crystal's structure and ground state.", "A real form can lie above another if it is made at high pressure or temperature. DFT can also misrank two forms, as r²SCAN puts rutile above anatase, and hcp Co above bcc.", "The gap in r²SCAN is typically 20 to 30% too narrow, by our tests."], "caution": "The crystal's structure or ground state is in some doubt; see the notes after the results.", "values": {"filled_shells": {"Co 3d": {"electrons_per_atom": 7.9, "centre_eV": -1.41, "lower_mark_eV": -3.8, "upper_mark_eV": -0.6}, "As 4s": {"electrons_per_atom": 1.7, "centre_eV": -10.56, "lower_mark_eV": -14.2, "upper_mark_eV": -5.3}, "As 4p": {"electrons_per_atom": 3.3, "centre_eV": -3.4, "lower_mark_eV": -8.5, "upper_mark_eV": -0.7}, "S 3p": {"electrons_per_atom": 4.4, "centre_eV": -4.1, "lower_mark_eV": -7.2, "upper_mark_eV": -1.1}}, "shares_within_0.3_eV_of_the_valence_band_top_percent": {"Co 3d": 43, "As 4p": 26, "S 3p": 25, "As 4s": 1, "the rest": 5}, "shares_within_0.3_eV_of_the_conduction_band_bottom_percent": {"Co 3d": 65, "S 3p": 13, "As 4p": 10, "As 4s": 6, "the rest": 6}, "shares_of_the_highest_filled_state_percent": {"As 4p": 34, "S 3p": 33, "Co 3d": 27, "the rest": 6}, "shares_of_the_lowest_empty_state_percent": {"Co 3d": 70, "S 3p": 15, "As 4s": 7, "As 4p": 3, "the rest": 5}}, "structure": {"cell": {"a": 5.561, "b": 5.567, "c": 5.556}, "sites": [["Co", "4a", 0.0051, 0.2408, 0], ["As", "4a", 0.1198, 0.6305, 0.1178], ["S", "4a", 0.1175, 0.1307, 0.3808]], "relaxed_in": "r²SCAN", "starting_structure": "a measured one from the Crystallography Open Database"}, "ground_state": {"method": "r²SCAN", "program": "our DFT code", "energy_above_hull_meV_per_atom": 6, "magnetic_order": "none"}, "notes_on_the_results": {"notes": ["The remaining notes are on the crystal's structure and ground state.", "The crystal lies 6 meV per atom above another structure of this formula, one from the Materials Project in space group Pmn2_1."]}, "run_times": {"this_property": ["Our DFT code, r²SCAN single point with density of states (12 atoms, 5×5×5 k-mesh, 10×10×10 k-mesh for the density of states): 48 s on 16 vCPUs (Intel Xeon)."]}}